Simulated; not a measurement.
{"material": "amorphous SiO₂/largely crystalline HfO₂ with an oxide layer of 50% La and 50% Ta", "family": "dipole layers between amorphous silica and largely crystalline hafnia", "design": {"dopant": "La", "codopant": "Ta", "share": 50}, "added_cations_1e14_per_cm2": {"La": 3.63, "Ta": 3.63}, "method": "Learned potentials made this structure. NEP89 quenched the two films, and PET-MAD relaxed them, and then, with every mass set to 25 u, melted the middle of the stack at 5000 K, held it at 3200 K for 4.5 ps, cooled it to 1400 K in 9 ps and then to 100 K, and relaxed it. r²SCAN at 500 eV (PAW, Γ point, dipole correction) then relaxed it for up to 12 steps, towards 0.12 eV/Å. Atoms tagged 0 stayed where the potentials put them, and those tagged 2 moved as one body. The undoped stacks' and crystalline oxides' values were calculated beforehand in the DFT code, with the same PAW files. A threshold shift is the vacuum step of a blank, which is the same stack with a layer of HfO₂, less this stack's.", "check_against_measurements": "This method missed its check: for six elements, differences between mean shifts were 0.32 V off, where 0.25 was allowed and predicting no change gives 0.44. That supports a large change's direction, and not its size. The other quantities are unchecked.", "limits": "There is no silicon channel, gate metal or fixed charge, and the layer was put at the interface by hand. The potentials have no explicit long-range electrostatics. PET-MAD's energies favour large dipoles more than r²SCAN's do, so it probably exaggerates differences between layers. The slab's free faces can set its gap. The melt's height is fixed by an assumed volume for each oxide, which the added thickness mostly repeats.", "note": "This is one small glass. Its step scatters from glass to glass by 0.6 to 1.2 V, depending on the layer, so only the mean of many is a prediction. A state's shares are as the DFT code divides it among the atoms, and another division would give other shares.", "zero_of_the_shifts": "The blank only adds HfO₂ to HfO₂, which should shift nothing, yet its vacuum step lies 0.26 ± 0.05 V from that of the stack with no layer, for an unknown cause. So the zero of these shifts is unsure by about that much, and those from the blank were mostly more negative than the measured ones.", "threshold_shift_of_all_cells_V": {"mean": -0.384, "standard_error": 0.066, "cells": 128, "mean_from_the_stack_with_no_layer": -0.119}, "r2SCAN": {"vacuum_step_hafnia_less_silica_eV": -2.838, "slab_gap_eV": 2.318, "highest_filled_state_shares": {"Si": 0.07, "O": 0.92, "Hf": 0.0, "La": 0.0, "Ta": 0.0}, "lowest_empty_state_shares": {"Si": 0.0, "O": 0.39, "Hf": 0.6, "La": 0.0, "Ta": 0.0}, "threshold_shift_V": 0.921, "largest_force_left_eV_per_angstrom": 0.102, "dopants": {"La": {"effective_coordination_number": 4.98, "oxygen_bond_angstrom": 2.419, "share_of_its_oxygens_on_Si": 0.63, "share_of_its_oxygens_on_Hf": 0.11}, "Ta": {"effective_coordination_number": 4.51, "oxygen_bond_angstrom": 1.908, "share_of_its_oxygens_on_Si": 0.44, "share_of_its_oxygens_on_Hf": 0.28}}, "Si_O_Si_bridges": 39, "oxygens_on_one_Si": 18, "O_O_bonds": 0}, "structure_from_the_learned_potentials": {"cell_angstrom": [10.5, 10.5, 30.0], "elements": "Si Si O O Si O Si O O O O O Si O O O Si O O O O Si O O Si O O O O O Si O O O O O O Si O O Si O O O Si O O O O O O Si O Si O O O Si O Si Si O Si Si Si Si Si O Si O Si O O O O Hf O Hf O O Hf O O Hf Hf Hf O Hf Hf O Hf O O O O O O O O Hf Hf O O O Hf Hf O Hf O O O O O Hf O O Hf Hf O O O Hf O O O O O Hf O O O Hf Hf O O O O Hf Hf Hf O O O O O La Ta La O O Ta O O O Ta O O Ta O La O O O O La O O O", "tags": "111011001010100101001111001110011000111011100111001000000111101000000110222122221111121121111222212122212212221121122211112111211122212211212121111111111111111111111111", "positions_angstrom": [[0.053, 0.482, 15.423], [7.421, 1.656, 11.651], [9.169, 7.66, 10.264], [8.092, 8.083, 7.909], [0.081, 1.644, 8.616], [6.738, 6.833, 11.602], [3.524, 4.917, 7.934], [3.116, 3.634, 6.99], [0.299, 8.12, 13.896], [4.098, 6.416, 5.442], [3.206, 3.33, 11.8], [0.769, 2.7, 6.013], [9.754, 9.199, 13.269], [2.774, 8.664, 6.412], [2.64, 6.227, 7.575], [7.555, 1.886, 10.016], [5.498, 5.743, 6.074], [10.346, 1.783, 10.254], [1.29, 6.825, 5.486], [4.812, 10.078, 6.006], [0.586, 7.689, 16.731], [2.698, 4.601, 10.895], [8.521, 8.325, 12.74], [2.791, 1.048, 10.481], [6.309, 0.128, 6.2], [5.06, 5.32, 7.581], [3.146, 5.892, 11.78], [1.063, 4.646, 10.803], [3.433, 4.54, 9.477], [6.863, 2.955, 7.644], [2.055, 2.389, 6.969], [5.092, 1.697, 9.363], [4.762, 9.924, 10.764], [10.346, 6.828, 7.828], [1.585, 2.335, 8.527], [8.13, 5.674, 8.922], [10.335, 10.108, 12.062], [5.078, 10.304, 12.326], [4.012, 1.01, 12.756], [6.619, 6.899, 6.018], [10.413, 1.197, 11.759], [10.207, 0.317, 7.955], [9.164, 5.797, 11.985], [3.594, 10.123, 8.441], [2.75, 7.057, 6.181], [6.66, 2.97, 12.25], [5.646, 4.547, 14.227], [4.992, 9.059, 13.286], [6.418, 1.572, 5.441], [9.166, 7.465, 5.586], [6.633, 0.383, 12.188], [3.431, 10.082, 6.835], [10.021, 4.987, 6.076], [7.791, 7.989, 6.301], [2.642, 0.963, 6.471], [6.151, 4.342, 5.467], [6.517, 0.387, 7.785], [4.529, 9.358, 17.202], [4.068, 9.299, 18.831], [4.081, 0.45, 9.708], [2.828, 1.774, 11.925], [9.66, 3.036, 7.996], [6.566, 3.263, 13.836], [9.029, 7.041, 8.748], [10.364, 6.546, 6.216], [6.956, 3.012, 6.01], [6.589, 1.735, 8.671], [8.534, 3.008, 5.614], [9.867, 3.431, 6.422], [1.278, 1.708, 12.464], [8.3, 7.135, 11.597], [7.341, 9.453, 5.748], [6.018, 7.432, 24.553], [8.41, 9.181, 22.546], [3.21, 0.431, 24.5], [5.525, 3.925, 19.092], [5.689, 2.182, 22.742], [9.827, 0.428, 23.031], [6.017, 0.432, 24.553], [3.161, 9.182, 22.543], [0.438, 7.37, 18.93], [9.629, 2.264, 18.936], [4.337, 3.994, 20.89], [2.922, 2.23, 20.442], [0.456, 3.958, 19.02], [7.162, 9.181, 24.13], [1.723, 7.418, 20.612], [8.278, 2.219, 20.369], [4.576, 7.432, 23.026], [5.203, 0.333, 17.222], [2.737, 9.216, 20.462], [0.434, 3.902, 17.012], [6.546, 9.046, 19.568], [5.689, 5.681, 22.741], [3.16, 2.182, 22.544], [0.768, 0.428, 24.556], [3.16, 5.685, 22.544], [8.777, 5.486, 16.203], [8.458, 3.932, 24.505], [8.426, 5.586, 20.447], [1.914, 5.678, 24.131], [6.017, 3.932, 24.555], [0.438, 9.18, 22.743], [2.647, 7.148, 14.401], [7.163, 5.681, 24.131], [1.913, 2.179, 24.131], [9.674, 5.651, 18.92], [7.162, 2.18, 24.131], [0.768, 3.929, 24.559], [3.209, 3.931, 24.499], [7.125, 0.593, 20.702], [1.793, 0.505, 20.642], [8.41, 2.182, 22.547], [5.409, 7.401, 19.097], [9.183, 8.65, 18.634], [3.21, 7.432, 24.502], [9.826, 7.429, 23.031], [4.577, 3.932, 23.027], [4.289, 0.392, 20.92], [1.666, 5.716, 18.772], [8.345, 2.668, 16.486], [2.925, 5.678, 20.406], [0.438, 5.679, 22.744], [10.461, 0.251, 17.006], [6.692, 6.89, 15.21], [9.383, 7.447, 20.882], [0.437, 2.18, 22.746], [5.585, 0.441, 19.408], [9.613, 3.904, 20.889], [1.675, 2.19, 18.774], [0.77, 7.429, 24.556], [1.914, 9.178, 24.13], [9.826, 3.929, 23.032], [4.3, 7.479, 20.834], [8.459, 7.432, 24.506], [8.459, 0.43, 24.504], [6.823, 1.972, 18.565], [8.351, 9.246, 20.4], [4.577, 0.433, 23.028], [0.443, 0.623, 18.947], [5.688, 9.182, 22.74], [9.632, 0.329, 20.666], [8.41, 5.683, 22.546], [1.33, 9.231, 18.933], [1.807, 3.951, 20.608], [0.952, 6.101, 12.783], [9.868, 3.758, 15.547], [9.207, 4.215, 10.219], [7.983, 3.952, 14.349], [7.106, 3.899, 20.336], [7.003, 5.16, 15.692], [7.698, 10.398, 16.582], [10.4, 1.994, 14.945], [4.415, 2.231, 19.067], [1.738, 8.39, 15.391], [6.097, 4.388, 17.161], [6.983, 6.322, 19.329], [6.946, 1.522, 16.607], [8.944, 1.797, 12.252], [4.994, 6.81, 13.07], [3.255, 9.064, 16.322], [4.36, 5.628, 18.91], [0.353, 4.615, 14.279], [1.394, 10.235, 14.878], [8.48, 8.254, 16.441], [6.266, 2.0, 14.827], [9.36, 10.062, 14.618], [5.582, 8.135, 17.194]]}, "structure_after_r2SCAN": {"cell_angstrom": [10.5, 10.5, 30.0], "elements": "Si Si O O Si O Si O O O O O Si O O O Si O O O O Si O O Si O O O O O Si O O O O O O Si O O Si O O O Si O O O O O O Si O Si O O O Si O Si Si O Si Si Si Si Si O Si O Si O O O O Hf O Hf O O Hf O O Hf Hf Hf O Hf Hf O Hf O O O O O O O O Hf Hf O O O Hf Hf O Hf O O O O O Hf O O Hf Hf O O O Hf O O O O O Hf O O O Hf Hf O O O O Hf Hf Hf O O O O O La Ta La O O Ta O O O Ta O O Ta O La O O O O La O O O", "tags": "111011001010100101001111001110011000111011100111001000000111101000000110222122221111121121111222212122212212221121122211112111211122212211212121111111111111111111111111", "positions_angstrom": [[0.033, 0.694, 15.369], [7.413, 1.732, 11.652], [9.177, 7.685, 10.255], [8.092, 8.083, 7.909], [0.073, 1.653, 8.602], [6.716, 6.948, 11.568], [3.524, 4.917, 7.934], [3.116, 3.634, 6.99], [0.2, 8.249, 13.984], [4.098, 6.416, 5.442], [3.188, 3.379, 11.793], [0.769, 2.7, 6.013], [9.702, 9.322, 13.271], [2.774, 8.664, 6.412], [2.64, 6.227, 7.575], [7.547, 1.903, 10.017], [5.498, 5.743, 6.074], [10.325, 1.82, 10.236], [1.29, 6.825, 5.486], [4.812, 10.078, 6.006], [0.582, 7.937, 16.755], [2.68, 4.646, 10.896], [8.503, 8.417, 12.719], [2.779, 1.076, 10.478], [6.309, 0.128, 6.2], [5.06, 5.32, 7.581], [3.123, 5.962, 11.757], [1.048, 4.718, 10.819], [3.42, 4.565, 9.484], [6.863, 2.955, 7.644], [2.055, 2.389, 6.969], [5.089, 1.706, 9.36], [4.747, 9.967, 10.794], [10.346, 6.828, 7.828], [1.585, 2.335, 8.527], [8.13, 5.674, 8.922], [10.334, 10.159, 12.043], [5.056, 10.399, 12.342], [3.976, 1.081, 12.766], [6.619, 6.899, 6.018], [10.399, 1.252, 11.735], [10.195, 0.324, 7.956], [9.126, 5.868, 11.998], [3.594, 10.123, 8.441], [2.75, 7.057, 6.181], [6.703, 3.098, 12.212], [5.7, 4.748, 14.166], [4.996, 9.172, 13.33], [6.418, 1.572, 5.441], [9.166, 7.465, 5.586], [6.599, 0.497, 12.229], [3.431, 10.082, 6.835], [10.021, 4.987, 6.076], [7.791, 7.989, 6.301], [2.642, 0.963, 6.471], [6.151, 4.342, 5.467], [6.517, 0.387, 7.785], [4.495, 9.66, 17.169], [4.041, 9.61, 18.802], [4.067, 0.469, 9.705], [2.802, 1.825, 11.909], [9.66, 3.036, 7.996], [6.628, 3.46, 13.785], [9.029, 7.041, 8.748], [10.364, 6.546, 6.216], [6.956, 3.012, 6.01], [6.589, 1.735, 8.671], [8.534, 3.008, 5.614], [9.867, 3.431, 6.422], [1.254, 1.768, 12.447], [8.284, 7.205, 11.585], [7.341, 9.453, 5.748], [5.992, 7.751, 24.523], [8.385, 9.5, 22.516], [3.185, 0.75, 24.47], [5.52, 4.253, 19.057], [5.664, 2.501, 22.712], [9.802, 0.747, 23.001], [5.992, 0.751, 24.523], [3.135, 9.502, 22.514], [0.413, 7.677, 18.892], [9.627, 2.569, 18.902], [4.325, 4.318, 20.869], [2.914, 2.544, 20.398], [0.449, 4.27, 18.958], [7.136, 9.5, 24.1], [1.698, 7.723, 20.587], [8.267, 2.519, 20.323], [4.55, 7.751, 22.996], [5.189, 0.626, 17.193], [2.708, 9.527, 20.434], [0.447, 4.162, 16.965], [6.506, 9.332, 19.602], [5.664, 6.0, 22.711], [3.134, 2.502, 22.514], [0.743, 0.747, 24.526], [3.134, 6.004, 22.514], [8.801, 5.698, 16.126], [8.433, 4.252, 24.475], [8.408, 5.888, 20.412], [1.888, 5.998, 24.101], [5.992, 4.252, 24.525], [0.413, 9.499, 22.713], [2.622, 7.367, 14.352], [7.137, 6.0, 24.101], [1.888, 2.498, 24.101], [9.64, 5.95, 18.881], [7.137, 2.5, 24.102], [0.742, 4.249, 24.529], [3.183, 4.25, 24.469], [7.111, 0.897, 20.684], [1.776, 0.828, 20.612], [8.384, 2.502, 22.517], [5.377, 7.704, 19.069], [9.135, 8.918, 18.605], [3.184, 7.751, 24.472], [9.8, 7.748, 23.001], [4.551, 4.252, 22.997], [4.272, 0.708, 20.891], [1.641, 6.02, 18.744], [8.353, 2.932, 16.463], [2.898, 5.989, 20.372], [0.412, 5.998, 22.714], [10.469, 0.514, 16.964], [6.712, 7.117, 15.218], [9.356, 7.752, 20.867], [0.412, 2.499, 22.716], [5.575, 0.742, 19.384], [9.593, 4.214, 20.863], [1.681, 2.496, 18.732], [0.744, 7.748, 24.526], [1.889, 9.497, 24.1], [9.8, 4.248, 23.002], [4.27, 7.798, 20.808], [8.434, 7.751, 24.476], [8.434, 0.749, 24.474], [6.833, 2.248, 18.55], [8.333, 9.549, 20.365], [4.552, 0.752, 22.998], [0.44, 0.939, 18.897], [5.663, 9.501, 22.71], [9.615, 0.631, 20.622], [8.384, 6.002, 22.516], [1.298, 9.54, 18.931], [1.79, 4.257, 20.573], [0.926, 6.312, 12.682], [9.898, 3.996, 15.482], [9.211, 4.236, 10.209], [8.038, 4.161, 14.282], [7.1, 4.194, 20.299], [7.018, 5.378, 15.634], [7.704, 10.654, 16.589], [10.379, 2.206, 14.895], [4.42, 2.552, 19.045], [1.718, 8.588, 15.367], [6.118, 4.677, 17.145], [6.921, 6.596, 19.34], [6.959, 1.784, 16.588], [8.937, 1.843, 12.25], [4.96, 6.946, 12.988], [3.212, 9.328, 16.317], [4.321, 5.939, 18.876], [0.423, 4.822, 14.228], [1.354, 10.419, 14.816], [8.445, 8.5, 16.374], [6.296, 2.228, 14.801], [9.317, 10.266, 14.576], [5.564, 8.444, 17.18]]}, "run_times": ["melt and quench of 2 cells with the learned potential PET-MAD, 64 runs (168 atoms): 2,310 to 6,753 s each on 4 vCPUs (AMD EPYC, Intel Xeon).", "r²SCAN relaxation, 128 runs (168 atoms): 128 to 709 s each on 16 vCPUs (AMD EPYC, Intel Xeon).", "HSE06 single point, 4 runs (168 atoms): 451 to 754 s each on 16 vCPUs (AMD EPYC)."]}